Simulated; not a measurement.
{"formula": "Ti2(SO4)3", "space_group": "P-1", "property": "relaxed structure and formation energy", "method": {"name": "r²SCAN+U (U = 1.4 eV on Ti)", "program": "dft", "known_error": "On oxides and halides with a U in our tests, it missed measured formation enthalpies by 0.03 eV per atom and volumes by 1% on average. Its competing phases and elements may have used one too. Put on one zero, their energies agreed within 0.13 meV per atom in nine of ten, but about one magnetic run in fifty ended in another state."}, "notes": ["A learned potential took the relaxation's first steps, and DFT finished it. No distortion of lower symmetry was looked for, except any that an order of spins or orbitals brings, so the crystal may be unstable against one.", "The hull is built from a list of measured and predicted phases of these elements, in the same method. Most of those were relaxed by a learned potential and then loosely by DFT, which in a few left the potential's cell as it was.", "The energies of the metals with a U, and of O₂, F₂ and Cl₂, each have a shift that is fitted to measured formation enthalpies.", "A label such as Ti1 counts that element's sites, in the structure's order.", "The formation energy is relative to Ti's fitted energy, orthorhombic S₈ and O₂'s fitted energy.", "In our tests on six oxides and oxyhalides of Ti or V with one d electron, the gap in r²SCAN with a U was 0.1 to 0.7 eV too narrow in three, but about 0.8 too wide in the three whose measured gaps are only 0.1 to 0.2 eV.", "r²SCAN+U can choose the wrong magnetic order, or give one to a crystal that really has none.", "A U can give moments to a compound with one d electron that really has none, as it does the metal SrVO₃, and VO₂, whose ions really pair.", "With a U, an order of the d orbitals can distort a crystal far more than it really does."], "caution": "Some of these results are doubtful; see the notes after them.", "structure": {"cell": {"a": 8.4, "b": 8.406, "c": 8.924, "alpha": 62.94, "beta": 62.1, "gamma": 60.76}, "sites": [["Ti", "2i", 0.1438, 0.1425, 0.068], ["Ti", "2i", 0.3526, 0.3543, 0.4474], ["S", "2i", 0.0325, 0.4677, 0.2471], ["S", "2i", 0.2524, 0.9631, 0.7497], ["S", "2i", 0.4512, 0.7551, 0.2557], ["O", "2i", 0.02, 0.62, 0.0794], ["O", "2i", 0.1136, 0.2809, 0.2156], ["O", "2i", 0.1171, 0.893, 0.762], ["O", "2i", 0.1598, 0.4769, 0.3101], ["O", "2i", 0.1601, 0.5143, 0.6202], ["O", "2i", 0.2042, 0.9848, 0.9234], ["O", "2i", 0.2339, 0.1514, 0.6142], ["O", "2i", 0.2622, 0.8891, 0.2363], ["O", "2i", 0.3949, 0.2007, 0.907], ["O", "2i", 0.4511, 0.83, 0.7054], ["O", "2i", 0.465, 0.7685, 0.4083], ["O", "2i", 0.4657, 0.5593, 0.2892]], "relaxed_in": "r²SCAN+U (U = 1.4 eV on Ti)", "before_relaxation": {"source": "a calculated one from the Materials Project", "space_group": "R-3", "cell": {"a": 8.585, "c": 22.532}, "sites": [["Ti", "6c", 0, 0, 0.1445], ["Ti", "6c", 0, 0, 0.3515], ["S", "18f", 0.0008, 0.288, 0.7499], ["O", "18f", 0.009, 0.1959, 0.0902], ["O", "18f", 0.0153, 0.811, 0.1944], ["O", "18f", 0.0596, 0.215, 0.7003], ["O", "18f", 0.064, 0.2206, 0.4034]]}}, "values": {"formation_energy_eV_per_atom": -2.08, "energy_above_hull_meV_per_atom": 9, "band_gap_eV": 1.7, "gap_is_direct": false, "least_direct_gap_eV": 1.73, "density_g_per_cm3": 2.74, "volume_Å3_per_atom": 13.66, "magnetic_order": "ferromagnetic", "kind_of_order_is_decided_in_this_method": false, "net_moment_μB_per_formula_unit": 2.0, "dimensions_of_bonding": 3, "is_polar": false, "nearest_neighbours_Å": {"S–O": 1.46, "Ti–O": 1.99}, "neighbours": {"Ti1 and Ti2": "6 O at 1.99 to 2.08 Å [TiO₆ octahedron, angles 84 to 97°]", "S1, S2 and S3": "4 O at 1.46 to 1.48 Å", "O1, O2, O3, O4, O5, O6, O7, O8, O9, O10, O11 and O12": "1 S at 1.46 to 1.48 Å and 1 Ti at 1.99 to 2.08 Å (S–O–Ti 137 to 159°)"}, "lowest_mixture_of_other_formulas": [{"formula": "TiO(SO4)", "space_group": "C2/c", "share_of_atoms": 0.549, "formation_energy_eV_per_atom": -2.274, "structure_is_from": "the Materials Project"}, {"formula": "Ti(SO4)2", "space_group": "P-3", "share_of_atoms": 0.431, "formation_energy_eV_per_atom": -1.949, "structure_is_from": "our own calculations"}, {"formula": "S", "share_of_atoms": 0.02}], "energy_above_that_mixture_meV_per_atom": 9}, "measured": ["Measured on Ti2(SO4)3 (R-3): density 2.8 g/cm³."], "notes_on_the_results": {"notes": ["The lowest orders that were compared lie within 1 meV per magnetic atom of each other, so in this method the crystal would order only below about 10 K, if at all, unless other pairs of spins couple more strongly.", "The crystal's relaxation began in space group R-3 with 34 atoms in the primitive cell, and didn't keep that symmetry.", "Through its 6 O, each Ti shares corners with 6 S. Through its 4 O, each S shares corners with 4 Ti.", "Another structure of this formula, one from the Materials Project in space group P1, lies 1 meV per atom above the crystal, which counts as a tie, and has nearly the same volume.", "The magnetic order is undecided, since the lowest states are too close to rank with confidence.", "The gap depends on the order: in r²SCAN+U and on the same k-points, another state, with opposed spins and no net moment, has a gap that is 0.07 eV wider.", "Occupations of the d shells' natural orbitals, out of 1 for each spin, with U = 1.4 eV on Ti: Ti1, majority 0.98, 0.21, 0.17, 0.10 × 2 and minority 0.19, 0.17, 0.09 × 2, 0.06; Ti2, majority 0.98, 0.21, 0.18, 0.11, 0.10 and minority 0.19, 0.17, 0.09, 0.08, 0.06.", "The electrons with a U may settle in several states, and this is the lowest that a search found in this cell. The orbitals with a U have less symmetry than the starting structure, and the atoms were free to follow.", "The band gap is indirect, from a point near k = (0.27, 0.57, 0.34) to a point near k = (0.02, −0.22, 0.16). Both edges of the gap belong to the majority spin. The least direct gap within one spin lies at the zone-boundary point k = (0.5, 0, 0.5). Here k is in the reciprocal axes of the conventional cell."]}, "run_times": {"relaxation_and_ground_state": ["The learned potential PET-MAD, first guess at the structure, which DFT may not use (34 atoms): 18 s on 4 vCPUs (AMD EPYC).", "r²SCAN+U single point (34 atoms, 25 k-points, spin-polarised): 21 s on 16 vCPUs (AMD EPYC).", "r²SCAN+U search for the lowest filling of the orbitals, 3 runs (34 atoms, spin-polarised, light settings): from 43 s (8 k-points) to 9.3 min (9 k-points) on 4 vCPUs (AMD EPYC), summing to 14 min.", "r²SCAN+U single point, 54 runs: from 8 s (34 atoms, 3×3×3 k-mesh, light settings) to 2.0 min (68 atoms, 48 k-points, spin-polarised) on 16 vCPUs (AMD EPYC), summing to 25 min.", "r²SCAN+U relaxation, 2 runs (34 atoms, spin-polarised): 73 s (25 k-points, 16 steps) and 2.0 min (3×3×3 k-mesh, 19 steps) on 16 vCPUs (AMD EPYC).", "r²SCAN+U single point with band energies, 3 runs (34 atoms, 96 k-points, spin-polarised): from 47 s (bands at 45 k-points) to 68 s (bands at 121 k-points) on 16 vCPUs (AMD EPYC), summing to 2.9 min.", "Together these used 9.3 vCPU-hours."]}}